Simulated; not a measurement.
{"formula": "KGd(SO4)2", "space_group": "P-1", "property": "refractive index and optical absorption", "method": {"name": "r²SCAN by independent particles, moved to HSE06's gap, without excitons, local fields, phonons or spin–orbit coupling", "program": "dft", "known_error": "We have no test on magnets, and in our tests on 54 other crystals with direct gaps over 1.2 eV, it missed the refractive index measured below the gap by 3% on average."}, "notes": ["In a magnet one shift for all transitions is crude, and those within an ion's own shell, which colour many such crystals, are missing. r²SCAN misplaces the f levels of Gd, so the transitions from or to them are unreliable.", "The onsets share the error of HSE06's gap. In our tests on 19 crystals other than halides to which it gave over 6 eV, HSE06 missed the measured gap, mostly an edge of absorption, by 0.65 eV on average, and was usually too narrow.", "Coordinates of k are in the reciprocal axes of the conventional cell.", "The remaining notes are on the crystal's structure and ground state.", "The gap in r²SCAN is typically 20 to 30% too narrow, by our tests.", "r²SCAN can choose the wrong magnetic order, or give one to a crystal that really has none."], "caution": "The crystal's structure or ground state is in some doubt; see the notes after the results.", "structure": {"cell": {"a": 5.453, "b": 6.844, "c": 8.771, "alpha": 97.27, "beta": 92.52, "gamma": 89.27}, "sites": [["K", "2i", 0.2521, 0.338, 0.2999], ["Gd", "2i", 0.2108, 0.1939, 0.7759], ["S", "2i", 0.2553, 0.822, 0.434], ["S", "2i", 0.2628, 0.7228, 0.9476], ["O", "2i", 0.041, 0.6873, 0.4282], ["O", "2i", 0.1059, 0.677, 0.0711], ["O", "2i", 0.1876, 0.9652, 0.3265], ["O", "2i", 0.1729, 0.9051, 0.8904], ["O", "2i", 0.254, 0.5603, 0.8195], ["O", "2i", 0.3068, 0.9169, 0.5914], ["O", "2i", 0.4742, 0.7048, 0.3818], ["O", "2i", 0.48, 0.2503, 0.9919]], "relaxed_in": "r²SCAN", "starting_structure": "a guess, made by putting other elements into another crystal's structure, and relaxing or resizing it with learned potentials"}, "values": {"refractive_index_at_long_wavelengths": 1.59, "electronic_permittivity": 2.54, "refractive_index_at_589_nm": 1.6, "refractive_index_at_589_nm_by_polarisation": {"at 24° from b": 1.59, "at 46° from a": 1.6, "at 47° from a": 1.61}, "birefringence_at_long_wavelengths": 0.02, "birefringence_at_589_nm": 0.021, "abbe_number": 97, "onset_of_direct_absorption_at_1_per_μm_eV": 7.46, "onset_above_band_gap_eV": 0.08, "onset_of_direct_absorption_at_10_per_μm_eV": 9.31, "direct_absorption_at_589_nm_per_μm": 0, "efficiency_of_an_ideal_solar_cell_0.5_μm_thick_by_direct_absorption_percent": 0.0}, "ground_state": {"method": "r²SCAN", "program": "dft", "energy_above_hull_meV_per_atom": 0, "magnetic_order": "ferromagnetic", "kind_of_order_is_decided_in_this_method": false}, "notes_on_the_results": {"notes": ["Every transition is moved up by 2.92 eV, which makes the least direct gap 7.42 eV, as in HSE06. The band gap in HSE06 is 7.38 eV, and without phonons nothing is absorbed between the two.", "The transition across r²SCAN's least direct gap, at the zone-boundary point k = (0, 0, 0.5), is weak: its Kane energy 2|p|²/m is 0.01 eV, as a mean over polarisations. That is summed over the 6 transitions within about 0.03 eV of the lowest. No transition at that point up to 3.0 eV higher has a mean Kane energy of 1 eV.", "Some polarisation reaches 1 per μm at 7.43 eV, and at 7.56 eV all of them do, a spread of 0.13 eV. The first polarisation lies at 28° from b and the last at 37° from a, 87° apart.", "Up to 14 eV, the mean ε₂, smoothed by 0.1 eV, has peaks of 0.33 at 7.9 eV and 4.1 at 13.3 eV.", "The remaining notes are on the crystal's structure and ground state.", "The magnetic order is undecided, since the lowest states are too close to rank with confidence."]}, "run_times": {"this_property": ["HSE06 single point with band energies (24 atoms, 18 k-points, bands at 9 k-points, spin-polarised): 25 s on 16 vCPUs (AMD EPYC).", "r²SCAN single point with independent-particle optics (24 atoms, 140 k-points, 189 bands, k·p interpolation between the k-points, spin-polarised): 2.6 min on 16 vCPUs (Intel Xeon).", "r²SCAN single point with independent-particle optics (24 atoms, 140 k-points, 1 k-point for the optics, 65 empty bands, spin-polarised): 2.9 min on 16 vCPUs (Intel Xeon).", "Together these used 95 vCPU-minutes."]}}